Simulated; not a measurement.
{"fragment": "CH3", "formula": "CH3", "covered_by": "iPr-amd*, 2 in the cell, or 1.3 a nm²", "abbreviations": {"iPr-amd": "N,N'-diisopropylacetamidinate, C8H17N2"}, "face": "CoSi₂(111)", "about": "Part of a network of reactions for the thermal atomic layer deposition of CoSi2 on itself. The slab was cut from the crystal at rev-vdW-DF2's lattice (a = 5.349 Å), and is 10.7 Å thick, with its lowest 50% of atoms held and Si outermost. In rev-vdW-DF2 it had the lowest surface energy of 18 endings of 9 low-index faces that aren't polar, each in its smallest cell, at chemical potentials midway between those of the film's equilibria with its two neighbouring solids. In rev-vdW-DF2's tests of this slab with Cl, CO and an adatom, a finer k-mesh than the energies' moved an energy of adsorption by up to 0.02 eV (1.6%), a wider cell (where the site was the same) by 0.01 eV (1.2%), and more held layers by 0.09 eV (7.5%), where the percentages are of those energies' mean size.", "method": "Plane-wave PAW DFT in our DFT code. rev-vdW-DF2 made the structures and vibrations, from starts that learned potentials proposed, and r²SCAN+rVV10, optB88-vdW and RPBE are single points on those structures. optB88-vdW is close kin to rev-vdW-DF2, so their agreement shows little. RPBE has no dispersion, so it binds large fragments too weakly, to the slab and to each other. A star marks what is adsorbed. Energies are electronic, with no zero-point energy unless they say so. PET-MAD ran with D3 dispersion. The slab is Co48Si96, with its lowest 72 atoms held, in a cell of 1.49 nm² by 27.5 Å, with a dipole correction. Its k-mesh is 2×2 shifted for structures and 3×3 shifted for energies, which are extrapolated from a Gaussian smearing of 0.2 eV. Each energy had a search for lower electronic states. rev-vdW-DF2's also tested for a magnet, and the other methods have spin only where it found one. In a bond or a structure the slab's atoms are marked (s) and the layer's (l), and z is from the slab's highest atom under the layer alone. Atoms count as bonded within 1.22 times the sum of their covalent radii plus 0.1 Å, and hollows of different stacking aren't told apart. Wavenumbers are with the slab held still, so by the reduced mass the stretch of a bond to one of its atoms is too low, by up to about half where that atom is much the lighter. The layer is held still too, so the stretch of a heavy atom's bond to one of its light atoms can be several times too low. The layer's copies are spectators, and whatever the equation names is added to them. Every structure has that same count, which stay whole on the slab but are arranged anew, and its energy is taken against the layer alone, as its own search arranged it, which needn't be the lowest way. What is added can squeeze the spectators into the rest of a small cell, which can cost more than on a wide face at this coverage. Only a metal atom that is added, bare or in a complex, may bond to spectators, and not if one of its ligands is their like. Any other bond to one counts as another species, and so as another step. Whether such a layer would form, or last at a process's temperature, isn't tested here.", "the_layer_alone_in_rev-vdW-DF2": {"copies_by_their_bonds": {"N to 1 Co; N to 1 Si": 2}}, "known_errors": ["Against 9 binding energies of H, O and small molecules on Ru, Rh and Ir, derived from measurements, the mean absolute error was 0.33 eV (29% of the mean size) in rev-vdW-DF2, 0.49 (43%) in r²SCAN+rVV10, 0.33 (29%) in optB88-vdW and 0.29 (25%) in RPBE. In rev-vdW-DF2, all of them were too strong. RPBE's error is mostly that of NH₃ and two alkanes, which it binds too weakly or not at all. In rev-vdW-DF2, 7 differences between them of over 0.2 eV (0.61 on average) were 25% off, and 100% had the right sign. So rev-vdW-DF2 missed our pass mark (0.2 eV and 25%, with differences under 50% off and 85% right in sign). Trends between faces are barely tested. No measured case had a halogen, a precursor or a large ligand, or was on Mo or a compound.", "That check is of clean faces. Among spectators only two values were checked, water's binding among O on Ru and CO's barrier to burning among O on Rh (with 0.44 of a layer, against the measured 0.5), and the mean absolute error was 0.18 eV (20% of the mean size) in rev-vdW-DF2, 0.33 (37%) in r²SCAN+rVV10, 0.18 (21%) in optB88-vdW and 0.27 (30%) in RPBE. These are too few for a pass.", "A lower arrangement may exist. A fragment that is no step's reactant has seldom had such a start.", "Of 161 random states and tops on covered faces, a search twice as long from another seed found one lower by over 0.1 eV for 29 (18%), by 1.12 eV at most, and only a higher one for 25. It found one for 1 of the 2 that had none.", "In 14 random cases with no spin in the narrower cells, VASP's r²SCAN+rVV10 gave the saddles' heights over their two ends within 0.008 eV of this program's on average (1.0% of their mean size), and 0.04 eV at worst."], "search": "The learned potential PET-MAD relaxed 68 starts, and then 32 changes to the lowest. Some were set aside, as a spectator broke up (12 starts). Another learned potential relaxed the lowest again. DFT relaxed 4 of the proposed structures.", "reaction": "CH3(g) → CH3*", "its_energy_eV": {"covered": {"rev-vdW-DF2": -2.25, "r²SCAN+rVV10": -2.2, "optB88-vdW": -2.26, "RPBE": -1.65, "range": "0.61 eV, 29% of their mean size (0.06 eV without RPBE)", "signs": "agree"}, "clean": {"rev-vdW-DF2": -2.35, "r²SCAN+rVV10": -2.34, "optB88-vdW": -2.32, "RPBE": -1.9}}, "rise_from_the_clean_face_eV": {"rev-vdW-DF2": 0.1, "r²SCAN+rVV10": 0.14, "optB88-vdW": 0.06, "RPBE": 0.24, "range": "0.18 eV, 133% of their mean size (0.08 eV without RPBE)", "signs": "agree"}, "in_rev-vdW-DF2": {"bonded": "C to 1 Si", "bonded_on_the_clean_face": "C to 1 Si", "bonds_to_the_slab_Å": {"C1–Si(s)": [1.92]}, "own_bonds_Å": {"C1–H2": 1.1, "C1–H3": 1.1, "C1–H4": 1.1}, "bader_charge_e": -0.64, "bader_charges_e": {"C1": -0.65, "H2": 0.01, "H3": 0.01, "H4": -0.01}, "work_function_eV": {"the_layer_alone": 3.42, "with_it": 3.38}, "to_the_nearest_spectators_Å": ["H4–H(l) 2.06", "H2–H(l) 2.75"], "structure_Å": "C1 0.00 0.00 1.86; H2 -1.08 -0.08 2.08; H3 0.48 -0.97 2.08; H4 0.44 0.77 2.51; Si(s) 0.23 0.40 0.00; H(l) 2.22 1.22 3.44; H(l) -3.73 0.49 2.57"}, "notes": ["Some of the clean face's values are from a cell of another width."], "run_times": ["a search for a fragment's layers with the learned potential PET-MAD (279 atoms): 5,493 s on 16 vCPUs (AMD EPYC).", "anneals by molecular dynamics, and relaxations with a learned potential, and not DFT (198 atoms): 154 s on one shared H100.", "relaxations with a learned potential, and not DFT, 2 runs (198 to 202 atoms): 2 s each on one shared H100.", "rev-vdW-DF2 relaxation of a slab in our DFT code, 8 runs (198 to 202 atoms): 214 to 551 s each on 16 vCPUs (AMD EPYC, Intel Xeon).", "rev-vdW-DF2 single point on a slab in our DFT code, with a search for lower electronic states, 3 runs (198 atoms): 65 to 1,422 s each on 16 vCPUs (AMD EPYC, Intel Xeon).", "a search for a fragment's poses with the learned potential PET-MAD (148 atoms): 307 s on 16 vCPUs (Intel Xeon).", "a search for a fragment's poses among spectators with the learned potential PET-MAD (202 atoms): 1,443 s on 16 vCPUs (Intel Xeon).", "r²SCAN+rVV10 single point on a slab in our DFT code, with a search for lower electronic states (198 atoms): 283 s on 16 vCPUs (AMD EPYC).", "optB88-vdW single point on a slab in our DFT code, with a search for lower electronic states (198 atoms): 123 s on 16 vCPUs (AMD EPYC).", "RPBE single point on a slab in our DFT code, with a search for lower electronic states (198 atoms): 67 s on 16 vCPUs (AMD EPYC).", "rev-vdW-DF2 single point on a slab in our DFT code, with a search for lower electronic states (202 atoms): 421 s on 32 vCPUs (Intel Xeon).", "rev-vdW-DF2 force constants of an adsorbate by finite differences in our DFT code (202 atoms): 915 s on 16 vCPUs (AMD EPYC).", "r²SCAN+rVV10 single point on a slab in our DFT code, with a search for lower electronic states (202 atoms): 205 s on 32 vCPUs (AMD EPYC).", "optB88-vdW single point on a slab in our DFT code, with a search for lower electronic states (202 atoms): 60 s on 32 vCPUs (AMD EPYC).", "RPBE single point on a slab in our DFT code, with a search for lower electronic states (202 atoms): 142 s on 32 vCPUs (Intel Xeon)."]}